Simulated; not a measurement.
{"formula": "CsSbS2", "space_group": "P2_1/c", "property": "refractive index and optical absorption", "method": {"name": "r²SCAN+rVV10 by independent particles, moved to HSE06's gap, without excitons, local fields, phonons or spin–orbit coupling", "program": "dft", "known_error": "In our tests on 54 crystals with direct gaps over 1.2 eV, it missed the refractive index measured below the gap by 3% on average, while Abbe numbers were about a quarter too high, and absorption near the edge was often only half the measured."}, "notes": ["If p, d or f levels of Sb form a band edge, spin–orbit coupling mixes them, which can brighten a weak or forbidden transition, though not one that parity forbids, and can shrink the spread between polarisations.", "The onsets share the error of HSE06's gap. In our tests on 150 semiconductors to which it gave 1 to 4 eV, HSE06 missed the measured gap by 0.3 eV on average, and was up to about 1 eV too narrow in ionic ones.", "Coordinates of k are in the reciprocal axes of the conventional cell.", "The remaining notes are on the crystal's structure and ground state.", "The gap in r²SCAN+rVV10 is typically 20 to 30% too narrow, by our tests."], "values": {"refractive_index_at_long_wavelengths": 2.38, "electronic_permittivity": 5.67, "refractive_index_at_589_nm": 2.59, "refractive_index_at_589_nm_by_polarisation": {"at 18° from a": 2.34, "along b": 2.6, "at 30° from c": 2.81}, "birefringence_at_long_wavelengths": 0.327, "birefringence_at_589_nm": 0.472, "abbe_number": 7.2, "onset_of_direct_absorption_at_1_per_μm_eV": 2.79, "onset_above_band_gap_eV": 0.17, "onset_of_direct_absorption_at_10_per_μm_eV": 3.18, "direct_absorption_at_589_nm_per_μm": 0, "efficiency_of_an_ideal_solar_cell_0.5_μm_thick_by_direct_absorption_percent": 6.7}, "structure": {"cell": {"a": 7.539, "b": 9.802, "c": 7.121, "beta": 102.32}, "sites": [["Cs", "4e", 0.1564, 0.0688, 0.2896], ["Sb", "4e", 0.4059, 0.6675, 0.3617], ["S", "4e", 0.1849, 0.7452, 0.547], ["S", "4e", 0.3174, 0.0655, 0.8019]], "relaxed_in": "r²SCAN+rVV10", "starting_structure": "a measured one from the Crystallography Open Database"}, "ground_state": {"method": "r²SCAN+rVV10", "program": "dft", "energy_above_hull_meV_per_atom": 0, "magnetic_order": "none"}, "notes_on_the_results": {"notes": ["Every transition is moved up by 0.46 eV, which makes the least direct gap 2.79 eV, as in HSE06. The band gap in HSE06 is 2.62 eV, and without phonons nothing is absorbed between the two.", "The transition across r²SCAN+rVV10's least direct gap, at a point near k = (0.26, 0.27, 0.04), is weak: its Kane energy 2|p|²/m is 0.27 eV, as a mean over polarisations. The first transition at that point whose mean Kane energy is 1 eV or more lies 0.80 eV higher.", "Some polarisation reaches 1 per μm at 2.79 eV, and at 2.96 eV all of them do, a spread of 0.17 eV. The first polarisation lies along b and the last at 32° from c, 90° apart.", "Up to 10 eV, the mean ε₂, smoothed, has peaks of 8.1 at 4.4 eV and 6.8 at 7.3 eV.", "Sunlight (AM1.5G) offers 4.8 mA/cm² above the band gap of 2.62 eV, of which a film 500 nm thick on a mirror, with no reflection at its front, absorbs 3.1 by direct transitions. With only the radiative loss of a perfect absorber with that gap, a film's efficiency would be 6.7%."]}, "run_times": {"this_property": ["HSE06 single point with band energies (16 atoms, 20 k-points, bands at 10 k-points): 32 s on 16 vCPUs (AMD EPYC).", "r²SCAN+rVV10 single point with independent-particle optics, 2 runs (16 atoms, 36 k-points): 22 s (1 k-point for the optics, 32 empty bands) and 7.2 min (89 empty bands) on 4 vCPUs (AMD EPYC).", "Together these used 39 vCPU-minutes."]}}